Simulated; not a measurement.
{"formula": "Ba3Al2Sn2", "space_group": "Immm", "property": "orbital make-up of the electronic states", "method": {"name": "r²SCAN, with Löwdin's projections of the states", "program": "our DFT code", "known_error": "In our tests on 61 crystals, our DFT code and VASP agreed within 0.05 eV on a centre and 1 point on a share nine times in ten, but another choice of orbitals often changes a share by 10 to 60% of itself, and typically moves a centre by 0.1 eV, or by 0.3 for an early metal's d and 0.7 for a metal's p."}, "notes": ["Our DFT code projects the states on free atoms' orbitals, made orthogonal by Löwdin's method, and our own script averages over energy, so counts and shares are approximate.", "A shell's centre is the mean energy of the middle 80% of its filled states, over all its element's atoms, and its marks are the means around their 10% and 90% points. Its count includes its share of the bonds, so a formally empty shell has one too.", "Energies are from the Fermi level, and states are counted down to −17 eV. A shell may have gaps between its marks, so its centre is a mean and needn't be a level. Weight in a distant band can pull a mark far out, and the centre too.", "Densities of states are of both spins, and are converged to about 5%, except beside narrow peaks and in dips. Those at the Fermi level are averaged over about 0.1 eV, so beside a steep edge they take in its tail.", "The rest of the states lies in shells that aren't named, such as most elements' outer s, or in no orbital, as between the atoms. Most metals' empty p shells aren't projected on, so their neighbours' counts and shares take in part of that weight.", "The empty d shell of Ba is projected on for the shares, and not for the counts.", "The d shell of Ba is wide enough to take in part of the neighbours' states, so its weight at the Fermi level can be too high.", "These states are calculated without spin–orbit coupling, which would split Ba 5p and Sn 5p."], "values": {"filled_shells": {"Ba 5p": {"electrons_per_atom": 6.0, "centre_eV": -14.13, "lower_mark_eV": -14.4, "upper_mark_eV": -13.8}, "Al 3p": {"electrons_per_atom": 2.6, "centre_eV": -2.32, "lower_mark_eV": -7.4, "upper_mark_eV": -0.5}, "Sn 5s": {"electrons_per_atom": 1.5, "centre_eV": -7.19, "lower_mark_eV": -8.1, "upper_mark_eV": -4.0}, "Sn 5p": {"electrons_per_atom": 3.7, "centre_eV": -1.73, "lower_mark_eV": -4.3, "upper_mark_eV": -0.8}}, "states_at_the_fermi_level_per_eV_per_atom": 0.35, "mean_states_per_eV_per_atom_in_ranges_from_the_fermi_level": {"−1.5 to 0 eV": 0.66, "−0.3 to 0 eV": 0.28, "0 to 0.3 eV": 0.34, "0 to 1.5 eV": 0.59}, "shares_at_the_fermi_level_percent": {"Ba 5d": 60, "Al 3p": 20, "Sn 5p": 11, "the rest": 8}, "states_at_the_fermi_level_per_eV_per_atom_of_its_element": {"Ba 5d": 0.49, "Al 3p": 0.24, "Sn 5s": 0.005, "Sn 5p": 0.14}}, "structure": {"cell": {"a": 4.613, "b": 5.286, "c": 20.722}, "sites": [["Ba", "2a", 0, 0, 0], ["Ba", "4j", 0.5, 0, 0.182], ["Al", "4i", 0, 0, 0.4385], ["Sn", "4j", 0.5, 0, 0.3644]], "relaxed_in": "r²SCAN", "starting_structure": "a measured one from the Crystallography Open Database"}, "ground_state": {"method": "r²SCAN", "program": "our DFT code", "energy_above_hull_meV_per_atom": 0, "magnetic_order": "none"}, "notes_on_the_results": {"notes": ["Within 1.5 eV of the Fermi level the density of states, per eV and atom and averaged over about 0.1 eV, is highest (1.25) at −1.15 eV. It stays above half of that from −2.12 to −0.73 eV. Within 1.5 eV of the Fermi level it is lowest (0.24) at −0.25 eV."]}, "run_times": {"this_property": ["Our DFT code, r²SCAN single point with density of states, 2 runs (7 atoms, 8×8×8 k-mesh, 15×15×15 k-mesh for the density of states): 28 to 70 s each on 16 vCPUs.", "Of these, the runs added for the analysis of the shells used 19 vCPU-minutes.", "Of these, the runs added for the analysis of the Fermi level used 7.5 vCPU-minutes."]}}